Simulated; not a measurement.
{"series": "Ions by the loss of NMe2 from Sn(NMe2)2X, in the gas", "what_changes": "the ligand X", "about": "These values are gathered from the members' own records, and the series may have further members that aren't given here. A pair of members is compared in the methods that have both. The methods disagree on it if two put it in opposite orders, each by more than any stated margin, and it's otherwise too close to tell if one is within that margin. Signs are counted likewise. A percentage is null where the mean size is within the margin. Agreement between methods doesn't show that they're right.", "quantities": [{"quantity": "the threshold at 0 K of dissociative attachment, with the electron on what is lost, in eV", "methods_and_checks": ["A threshold is the least energy that an electron has to bring for the parts at rest, with no barrier or resonance calculated, and a negative one means that the step gives out energy. Single points in PySCF, in a triple-zeta basis with diffuse functions (quadruple zeta for CCSD(T)), on ωB97X-D3(BJ) structures, with a shared spin–orbit shift and, unless the value is vertical, zero-point energy. A member may never have been made. Each ion has the lowest form that any start reached. Other isomers weren't searched for, and may lie lower. Thresholds of attachment aren't checked against measurements."], "members": [{"member": "e⁻ + SnH(NMe2)2 → SnH(NMe2) + NMe2⁻ (X = H)", "ωB97M-V": 0.5, "PBE0-D3(BJ)": 0.59, "r²SCAN-D4": 0.6, "B2GP-PLYP-D3(BJ)": 0.51, "CCSD(T)": 0.49}, {"member": "e⁻ + SnMe(NMe2)2 → SnMe(NMe2) + NMe2⁻ (X = Me)", "ωB97M-V": 0.54, "PBE0-D3(BJ)": 0.62, "r²SCAN-D4": 0.62, "B2GP-PLYP-D3(BJ)": 0.55}, {"member": "e⁻ + Sn(iPr)(NMe2)2 → Sn(iPr)(NMe2) + NMe2⁻ (X = iPr, isopropyl)", "ωB97M-V": 0.64, "PBE0-D3(BJ)": 0.7, "r²SCAN-D4": 0.7, "B2GP-PLYP-D3(BJ)": 0.63}, {"member": "e⁻ + Sn(tBu)(NMe2)2 → Sn(tBu)(NMe2) + NMe2⁻ (X = tBu, tert-butyl)", "ωB97M-V": 0.73, "PBE0-D3(BJ)": 0.78, "r²SCAN-D4": 0.79, "B2GP-PLYP-D3(BJ)": 0.71}, {"member": "e⁻ + SnCl(NMe2)2 → SnCl(NMe2) + NMe2⁻ (X = Cl)", "ωB97M-V": 0.18, "PBE0-D3(BJ)": 0.3, "r²SCAN-D4": 0.34, "B2GP-PLYP-D3(BJ)": 0.19}, {"member": "e⁻ + Sn(NMe2)3 → Sn(NMe2)2 + NMe2⁻ (X = NMe2, dimethylamido)", "ωB97M-V": 0.31, "PBE0-D3(BJ)": 0.41, "r²SCAN-D4": 0.42, "B2GP-PLYP-D3(BJ)": 0.32}], "agreement": {"margin": 0.05, "all methods": {"on_each_member's_sign": {"agree": 6, "disagree": 0}, "on_each_pair's_order": {"agree": 14, "disagree": 0, "too_close_to_tell": 1}}, "PBE0-D3(BJ) against ωB97M-V": {"on_each_member's_sign": {"agree": 6, "disagree": 0}, "on_each_pair's_order": {"agree": 14, "disagree": 0, "too_close_to_tell": 1}, "mean_difference": 0.0833, "mean_absolute_difference_as_percent_of_the_mean_size": 17.2, "mean_absolute_difference_in_changes_between_members_as_percent_of_their_mean_size": 12.7}, "r²SCAN-D4 against ωB97M-V": {"on_each_member's_sign": {"agree": 6, "disagree": 0}, "on_each_pair's_order": {"agree": 14, "disagree": 0, "too_close_to_tell": 1}, "mean_difference": 0.095, "mean_absolute_difference_as_percent_of_the_mean_size": 19.7, "mean_absolute_difference_in_changes_between_members_as_percent_of_their_mean_size": 17.7}, "B2GP-PLYP-D3(BJ) against ωB97M-V": {"on_each_member's_sign": {"agree": 6, "disagree": 0}, "on_each_pair's_order": {"agree": 14, "disagree": 0, "too_close_to_tell": 1}, "mean_difference": 0.00167, "mean_absolute_difference_as_percent_of_the_mean_size": 2.4, "mean_absolute_difference_in_changes_between_members_as_percent_of_their_mean_size": 5.6}}}, {"quantity": "the threshold at 0 K of dissociative ionisation, in eV", "methods_and_checks": ["A threshold is the least energy that an electron has to bring for the parts at rest, with no barrier or resonance calculated, and a negative one means that the step gives out energy. Single points in PySCF, in a triple-zeta basis with diffuse functions (quadruple zeta for CCSD(T)), on ωB97X-D3(BJ) structures, with a shared spin–orbit shift and, unless the value is vertical, zero-point energy. A member may never have been made. Each ion has the lowest form that any start reached. Other isomers weren't searched for, and may lie lower. The check that follows covers only the members that are marked as within it. On 16 measured thresholds of dissociative ionisation (of halomethanes, three hydrides and three carbonyls), ωB97M-V is off by a mean of 0.25 eV (2.1%), which passes the limit of 3% that was set beforehand, as do its trends."], "members": [{"member": "e⁻ + SnH(NMe2)2 → SnH(NMe2)⁺ + NMe2 + 2 e⁻ (X = H)", "ωB97M-V": 8.69, "PBE0-D3(BJ)": 8.6, "r²SCAN-D4": 8.6, "B2GP-PLYP-D3(BJ)": 8.74, "CCSD(T)": 8.87}, {"member": "e⁻ + SnMe(NMe2)2 → SnMe(NMe2)⁺ + NMe2 + 2 e⁻ (X = Me)", "ωB97M-V": 8.51, "PBE0-D3(BJ)": 8.37, "r²SCAN-D4": 8.35, "B2GP-PLYP-D3(BJ)": 8.53}, {"member": "e⁻ + Sn(iPr)(NMe2)2 → Sn(iPr)(NMe2)⁺ + NMe2 + 2 e⁻ (X = iPr, isopropyl)", "ωB97M-V": 8.35, "PBE0-D3(BJ)": 8.17, "r²SCAN-D4": 8.09, "B2GP-PLYP-D3(BJ)": 8.25}, {"member": "e⁻ + Sn(tBu)(NMe2)2 → Sn(tBu)(NMe2)⁺ + NMe2 + 2 e⁻ (X = tBu, tert-butyl)", "ωB97M-V": 8.19, "PBE0-D3(BJ)": 7.99, "r²SCAN-D4": 7.92, "B2GP-PLYP-D3(BJ)": 8.1}, {"member": "e⁻ + SnCl(NMe2)2 → SnCl(NMe2)⁺ + NMe2 + 2 e⁻ (X = Cl)", "note": "SnCl(NMe2)⁺ keeps 1 imaginary mode, of up to 70i cm⁻¹, which pushing the atoms that way didn't remove.", "ωB97M-V": 8.5, "PBE0-D3(BJ)": 8.45, "r²SCAN-D4": 8.47, "B2GP-PLYP-D3(BJ)": 8.57}, {"member": "e⁻ + Sn(NMe2)3 → Sn(NMe2)2⁺ + NMe2 + 2 e⁻ (X = NMe2, dimethylamido)", "ωB97M-V": 7.9, "PBE0-D3(BJ)": 7.77, "r²SCAN-D4": 7.72, "B2GP-PLYP-D3(BJ)": 7.85}], "agreement": {"margin": 0.05, "all methods": {"on_each_member's_sign": {"agree": 6, "disagree": 0}, "on_each_pair's_order": {"agree": 14, "disagree": 0, "too_close_to_tell": 1}}, "PBE0-D3(BJ) against ωB97M-V": {"on_each_member's_sign": {"agree": 6, "disagree": 0}, "on_each_pair's_order": {"agree": 14, "disagree": 0, "too_close_to_tell": 1}, "mean_difference": -0.132, "mean_absolute_difference_as_percent_of_the_mean_size": 1.6, "mean_absolute_difference_in_changes_between_members_as_percent_of_their_mean_size": 20.4}, "r²SCAN-D4 against ωB97M-V": {"on_each_member's_sign": {"agree": 6, "disagree": 0}, "on_each_pair's_order": {"agree": 14, "disagree": 0, "too_close_to_tell": 1}, "mean_difference": -0.165, "mean_absolute_difference_as_percent_of_the_mean_size": 2.0, "mean_absolute_difference_in_changes_between_members_as_percent_of_their_mean_size": 34.2}, "B2GP-PLYP-D3(BJ) against ωB97M-V": {"on_each_member's_sign": {"agree": 6, "disagree": 0}, "on_each_pair's_order": {"agree": 14, "disagree": 0, "too_close_to_tell": 1}, "mean_difference": -0.0167, "mean_absolute_difference_as_percent_of_the_mean_size": 0.8, "mean_absolute_difference_in_changes_between_members_as_percent_of_their_mean_size": 26.5}}}, {"quantity": "the threshold at 0 K of dissociative attachment, with the electron on what remains, in eV", "methods_and_checks": ["A threshold is the least energy that an electron has to bring for the parts at rest, with no barrier or resonance calculated, and a negative one means that the step gives out energy. Single points in PySCF, in a triple-zeta basis with diffuse functions (quadruple zeta for CCSD(T)), on ωB97X-D3(BJ) structures, with a shared spin–orbit shift and, unless the value is vertical, zero-point energy. A member may never have been made. Each ion has the lowest form that any start reached. Other isomers weren't searched for, and may lie lower. Thresholds of attachment aren't checked against measurements."], "members": [{"member": "e⁻ + SnH(NMe2)2 → SnH(NMe2)⁻ + NMe2 (X = H)", "ωB97M-V": 0.37, "PBE0-D3(BJ)": 0.34, "r²SCAN-D4": 0.29, "B2GP-PLYP-D3(BJ)": 0.45, "CCSD(T)": 0.42}, {"member": "e⁻ + SnMe(NMe2)2 → SnMe(NMe2)⁻ + NMe2 (X = Me)", "ωB97M-V": 0.57, "PBE0-D3(BJ)": 0.53, "r²SCAN-D4": 0.48, "B2GP-PLYP-D3(BJ)": 0.63}, {"member": "e⁻ + Sn(iPr)(NMe2)2 → Sn(iPr)(NMe2)⁻ + NMe2 (X = iPr, isopropyl)", "ωB97M-V": 0.54, "PBE0-D3(BJ)": 0.49, "r²SCAN-D4": 0.43, "B2GP-PLYP-D3(BJ)": 0.59}, {"member": "e⁻ + Sn(tBu)(NMe2)2 → Sn(tBu)(NMe2)⁻ + NMe2 (X = tBu, tert-butyl)", "ωB97M-V": 0.55, "PBE0-D3(BJ)": 0.5, "r²SCAN-D4": 0.43, "B2GP-PLYP-D3(BJ)": 0.59}, {"member": "e⁻ + SnCl(NMe2)2 → SnCl(NMe2)⁻ + NMe2 (X = Cl)", "ωB97M-V": -0.23, "PBE0-D3(BJ)": -0.18, "r²SCAN-D4": -0.16, "B2GP-PLYP-D3(BJ)": -0.13}, {"member": "e⁻ + Sn(NMe2)3 → Sn(NMe2)2⁻ + NMe2 (X = NMe2, dimethylamido)", "ωB97M-V": 0.32, "PBE0-D3(BJ)": 0.31, "r²SCAN-D4": 0.28, "B2GP-PLYP-D3(BJ)": 0.39}], "agreement": {"margin": 0.05, "all methods": {"on_each_member's_sign": {"agree": 6, "disagree": 0}, "on_each_pair's_order": {"agree": 11, "disagree": 0, "too_close_to_tell": 4}}, "PBE0-D3(BJ) against ωB97M-V": {"on_each_member's_sign": {"agree": 6, "disagree": 0}, "on_each_pair's_order": {"agree": 11, "disagree": 0, "too_close_to_tell": 4}, "mean_difference": -0.0217, "mean_absolute_difference_as_percent_of_the_mean_size": 8.9, "mean_absolute_difference_in_changes_between_members_as_percent_of_their_mean_size": 13.0}, "r²SCAN-D4 against ωB97M-V": {"on_each_member's_sign": {"agree": 6, "disagree": 0}, "on_each_pair's_order": {"agree": 11, "disagree": 0, "too_close_to_tell": 4}, "mean_difference": -0.0617, "mean_absolute_difference_as_percent_of_the_mean_size": 19.8, "mean_absolute_difference_in_changes_between_members_as_percent_of_their_mean_size": 24.1}, "B2GP-PLYP-D3(BJ) against ωB97M-V": {"on_each_member's_sign": {"agree": 6, "disagree": 0}, "on_each_pair's_order": {"agree": 11, "disagree": 0, "too_close_to_tell": 4}, "mean_difference": 0.0667, "mean_absolute_difference_as_percent_of_the_mean_size": 15.5, "mean_absolute_difference_in_changes_between_members_as_percent_of_their_mean_size": 8.2}}}]}